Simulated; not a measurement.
{"formula": "Cd5TeSe4", "space_group": "P3m1", "property": "Seebeck coefficient against doping and temperature", "of": {"carriers": "electrons"}, "method": {"name": "Boltzmann equation at a constant relaxation time, on HSE06's bands with spin–orbit coupling, as our own script fitted them to its levels and r²SCAN's", "program": "The DFT code and BoltzTraP2 26.3.1", "known_error": "In our tests on 16 doped crystals with gaps under 1 eV in r²SCAN, it missed 66 measured coefficients by 20 μV/K in the median, and nine in ten by under 70. Our checks add no k-points between the lines that a note describes, so a value can occasionally be off by several times what they show, above all where many bands cross near an edge, as in a supercell."}, "notes": ["Each mass is that of one parabolic band with as many electrons and the same conductivity or Seebeck coefficient. Those are of the electrons alone, and count the undoped crystal's own among them.", "The values without an axis are for grains of all orientations side by side.", "While one sign of carrier conducts, the coefficient depends on how the relaxation time changes with energy, and not on its length. The second set of values has scattering in proportion to the density of states, which in doped crystals missed measurements by more, nearly always falling short, and sometimes had the wrong sign.", "Doping only moves the Fermi level in the static crystal's bands, which is crude at 10²¹ per cm³. Phonon drag and polarons are left out, and whether the crystal can be so doped or so heated isn't calculated.", "The remaining notes are on the crystal's structure and ground state.", "The ground state's band edges weren't searched for again with spin–orbit coupling, so its gap with that may be too wide. The ground state's two gaps alone don't show whether spin–orbit coupling has inverted the bands.", "With spin–orbit coupling a gap in r²SCAN+rVV10 is usually too narrow, unless the bands are inverted, so it needn't be nearer the real one than the gap without."], "caution": "Some of these results are doubtful; see the notes after them.", "structure": {"cell": {"a": 4.374, "c": 35.711}, "sites": [["Cd", "1a", 0, 0, 0], ["Cd", "1a", 0, 0, 0.1949], ["Cd", "1a", 0, 0, 0.3898], ["Cd", "1a", 0, 0, 0.5847], ["Cd", "1a", 0, 0, 0.7922], ["Cd", "1b", "1/3", "2/3", 0.0975], ["Cd", "1b", "1/3", "2/3", 0.2923], ["Cd", "1b", "1/3", "2/3", 0.4872], ["Cd", "1b", "1/3", "2/3", 0.6817], ["Cd", "1b", "1/3", "2/3", 0.8895], ["Te", "1a", 0, 0, 0.7133], ["Te", "1a", 0, 0, 0.921], ["Se", "1a", 0, 0, 0.1207], ["Se", "1a", 0, 0, 0.3155], ["Se", "1a", 0, 0, 0.5104], ["Se", "1b", "1/3", "2/3", 0.0233], ["Se", "1b", "1/3", "2/3", 0.2181], ["Se", "1b", "1/3", "2/3", 0.413], ["Se", "1b", "1/3", "2/3", 0.6078], ["Se", "1b", "1/3", "2/3", 0.8156]], "relaxed_in": "r²SCAN+rVV10", "starting_structure": "a calculated one from the Alexandria database"}, "values": {"net_doping_per_cm3": [1e+18, 1e+19, 1e+20, 1e+21], "seebeck_coefficient_microvolt_per_K": {"300 K": [-218, -70, null, null], "600 K": [-302, -125, null, null], "900 K": [-324, -172, -66, null]}, "seebeck_coefficient_with_scattering_by_density_of_states_microvolt_per_K": {"300 K": [-170, -35, null, null], "600 K": [-249, -80, null, null], "900 K": [-287, -118, -21, null]}, "seebeck_coefficient_by_axis_microvolt_per_K": {"a": {"300 K": [-220, -77, null, null], "600 K": [-310, -136, null, null], "900 K": [-325, -181, -61, null]}, "c": {"300 K": [-214, -55, null, null], "600 K": [-284, -97, null, null], "900 K": [-324, -145, -82, null]}}, "conductivity_over_relaxation_time_1e18_per_ohm_m_s": {"300 K": [0.23, 2.0, null, null], "600 K": [0.2, 1.8, null, null], "900 K": [0.2, 1.6, 11, null]}, "conductivity_over_relaxation_time_by_axis_1e18_per_ohm_m_s": {"a": {"300 K": [0.23, 2.0, null, null], "600 K": [0.21, 1.9, null, null], "900 K": [0.21, 1.8, 13, null]}, "c": {"300 K": [0.24, 1.9, null, null], "600 K": [0.19, 1.5, null, null], "900 K": [0.17, 1.3, 8.2, null]}}, "undoped_seebeck_coefficient_microvolt_per_K": {"300 K": -518, "600 K": -295, "900 K": -219}, "undoped_seebeck_coefficient_with_scattering_by_density_of_states_microvolt_per_K": {"300 K": -903, "600 K": -476, "900 K": -337}, "undoped_seebeck_coefficient_by_axis_microvolt_per_K": {"a": {"300 K": -316, "600 K": -196, "900 K": -158}, "c": {"300 K": -1092, "600 K": -598, "900 K": -430}}, "undoped_conductivity_over_relaxation_time_1e18_per_ohm_m_s": {"300 K": 1.1e-05, "600 K": 0.0069, "900 K": 0.073}, "undoped_conductivity_over_relaxation_time_by_axis_1e18_per_ohm_m_s": {"a": {"300 K": 1.2e-05, "600 K": 0.0077, "900 K": 0.085}, "c": {"300 K": 8.3e-06, "600 K": 0.0051, "900 K": 0.049}}, "undoped_carriers_of_each_sign_per_cm3": {"300 K": 34000000000000.0, "600 K": 2.5e+16, "900 K": 3.1e+17}, "fermi_level_above_the_conduction_band_bottom_eV": {"300 K": [0.01, 0.13, null, null], "600 K": [-0.05, 0.11, null, null], "900 K": [-0.13, 0.08, 0.5, null]}, "conductivity_mass_in_electron_masses": {"300 K": [0.12, 0.14, null, null], "600 K": [0.14, 0.16, null, null], "900 K": [0.16, 0.17, 0.25, null]}, "seebeck_mass_in_electron_masses": {"300 K": [0.11, 0.11, null, null], "600 K": [0.11, 0.11, null, null], "900 K": [0.11, 0.12, 0.16, null]}, "highest_power_factor_over_relaxation_time_1e10_W_per_m_K2_s": {"300 K": 1.3, "600 K": 2.9, "900 K": 5.1}, "doping_at_that_power_factor_per_cm3": {"300 K": 3e+18, "600 K": 6e+18, "900 K": 8e+19}, "seebeck_coefficient_at_that_power_factor_microvolt_per_K": {"300 K": -140, "600 K": -157, "900 K": -74}, "with_a_coefficient_of_at_least_100_microvolt_per_K": {"highest_power_factor_over_relaxation_time_1e10_W_per_m_K2_s": {"900 K": 4.8}, "doping_at_that_power_factor_per_cm3": {"900 K": 1e+19}, "seebeck_coefficient_at_that_power_factor_microvolt_per_K": {"900 K": -148}}, "gap_of_these_bands_eV": 0.58}, "ground_state": {"method": "r²SCAN+rVV10", "program": "dft", "energy_above_hull_meV_per_atom": 12, "magnetic_order": "none"}, "notes_on_the_results": {"notes": ["The bands are r²SCAN's, corrected by a fit to HSE06's own levels at 34 k-points. Near the edges the fit misses a point that is left out of it by about 1 meV, on average.", "The bands have a gap of 0.58 eV, against a gap of 0.22 eV in r²SCAN with spin–orbit coupling. HSE06 was made self-consistent on a thin k-mesh, which can widen a narrow gap by about 0.05 eV.", "The sums count the calculated bands' states within 1.2 eV of the band edges, with BoltzTraP2's limit on the Fermi function's argument (fd._FD_XMAX) set to 60. For the second set, our script finds the mean squared velocity at each energy in bins of 0.005 meV, on up to eight randomly shifted k-meshes.", "BoltzTraP2 interpolated the bands from 209 k-points that symmetry leaves distinct, and misses further points near the edges by about 1 meV. The crystal's lattice planes lie up to 35.7 Å apart, so each k-point near a band edge was put on a line of 16 across the zone, at right angles to those planes. As a check, the sums were repeated with lines of half as many, and with a Fourier series that is smoother from one line to the next, each time with other random shifts. That changes the given tables of Seebeck coefficients and conductivities by 1% or less, with a coefficient's size taken as at least 86 μV/K and at most 500.", "The undoped crystal's own electrons and holes change the coefficient by 10 μV/K or more up to 10¹⁸ per cm³ at 900 K, and the second set's often at heavier doping and lower temperature too. Those values hang on the gap, and on giving electrons and holes the same relaxation time.", "The undoped values hang on the gap, and the coefficient above all on the assumption that electrons and holes have the same relaxation time. At 300 and 600 K they hold only for a perfect crystal, since a real one's defects can outnumber so few carriers.", "A null Seebeck coefficient at one doping is where the Fermi level would lie over 0.5 eV beyond the gap, which wasn't calculated.", "The highest power factor is sought among the dopings of 10¹⁷ to 10²¹ per cm³ that give the coefficient the carriers' own sign, and leave the Fermi level within 0.5 eV of the gap. At 900 K its coefficient is under 100 μV/K in size, so the carriers' own conduction of heat would leave a poor thermoelectric.", "The remaining notes are on the crystal's structure and ground state.", "In r²SCAN+rVV10, a gap as narrow as this crystal's is often half the real one, or less."]}, "run_times": {"this_property": ["r²SCAN single point, 2 runs (20 atoms): 15 s (27 k-points) and 1.8 min (144 k-points) on 4 vCPUs (AMD EPYC).", "r²SCAN single point with band energies, 2 runs (20 atoms, 49 k-points): 24 s (bands at 6 k-points) and 2.2 min (bands at 37 k-points) on 4 vCPUs.", "r²SCAN+SOC single point with band energies, 5 runs (20 atoms, 49 k-points): from 54 s (bands at 4 k-points) to 3.0 min (bands at 13 k-points) on 16 vCPUs, summing to 7.9 min.", "Gaussian-process model of a hybrid's correction to the bands, 3 runs: 1 s each on 4 vCPUs (AMD EPYC), summing to 3 s.", "HSE06+SOC single point with band energies, 5 runs (20 atoms, 16 k-points, bands at 6 k-points, light settings): 46 to 67 min each on 8 vCPUs (Intel Xeon), summing to 5.0 h.", "r²SCAN+SOC single point with band energies, 4 runs (20 atoms, 49 k-points): from 2.1 min (bands at 43 k-points) to 5.9 min (bands at 44 k-points) on 16 vCPUs (Intel Xeon), summing to 18 min.", "BoltzTraP2, band interpolation and Boltzmann transport, 3 runs (20 atoms, 22 bands): from 27 s (113 irreducible k-points) to 1.9 min (209 irreducible k-points) on 4 vCPUs (AMD EPYC), summing to 3.9 min.", "Together these used 47 vCPU-hours."]}}